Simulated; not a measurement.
{"formula": "La2TiO5", "space_group": "Pnma", "property": "point defect", "of": {"defect": "Ti on La's site", "site": ["La", "4c", 0.096, 0.25, 0.2157]}, "method": {"name": "r²SCAN supercell at one k-point, searched from several starting structures in PBEsol, relaxed in VASP, given its energies by single points in our DFT code, corrected for its size, and set against HSE06's band edges", "program": "VASP 6.6.1 for the supercells' structures, with our DFT code for their energies, our DFT code for the band edges and the permittivity, our DFT code for the search for higher spins, and pydefect 0.10.1 for the correction", "known_error": "This sort of defect wasn't checked systematically, but donors' levels deeper than 0.1 eV were 0.4 eV from measured ones on average, and anion vacancies' 0.6 eV; formation energies were 0.5 eV off for Schottky and Frenkel pairs, nearly all in halides, and a like calculation of neutral oxygen vacancies was 0.8 eV off. All those tests but the oxygen vacancies' had VASP's energies for the supercells, and not our DFT code's. For those energies the cells weren't relaxed again in our DFT code, which would usually change the energies only slightly. A capture's relaxation and emission peak are more sensitive to that."}, "notes": ["Charges from +1 to −1 were calculated, in a supercell of 96 atoms whose images lie 11.0 Å apart. There, at one mean-value k-point, away from Γ, VASP relaxed twelve defect structures with PBEsol, and then, with r²SCAN, the best at each charge that the defect held. A relaxation stops, often at its first step in the second functional, once it is predicted to gain under 4 meV more in the first or 8 meV in the second, and that gain is counted. One that runs out of steps may have up to 50 meV left. The size correction (after Kumagai and Oba) uses a static permittivity of 15 to 72 by axis. Of two sites it is on the one that is lowest at a charge of +1, by 0.02 eV in PBEsol. Its other charges were started only there, and on another site its levels may differ.", "Where Ti has a partly filled d or f shell, its levels are less sure, since r²SCAN misplaces such a shell.", "The remaining notes are on the crystal's structure and ground state.", "In a wide-gap oxide of Ti, V, Nb, Ta, Mo or W, the gap in r²SCAN is typically 0 to 15% below the measured edge of absorption, by our tests."], "caution": "Some of these results are doubtful; see the notes after them.", "structure": {"cell": {"a": 11.038, "b": 3.929, "c": 11.431}, "sites": [["La", "4c", 0.096, 0.25, 0.2157], ["La", "4c", 0.1364, 0.25, 0.5608], ["Ti", "4c", 0.1935, 0.25, 0.8722], ["O", "4c", 0.0385, 0.25, 0.8299], ["O", "4c", 0.2264, 0.25, 0.0337], ["O", "4c", 0.2618, 0.25, 0.3758], ["O", "4c", 0.2811, 0.25, 0.7298], ["O", "4c", 0.4915, 0.25, 0.102]], "relaxed_in": "r²SCAN", "starting_structure": "a measured one from the Crystallography Open Database"}, "values": {"host_band_gap_eV": 5.12, "stable_charges": [1, 0, -1], "transition_levels": [{"charges": "+1/0", "above_valence_band_eV": 3.79, "below_conduction_band_eV": 1.33}, {"charges": "0/-1", "above_valence_band_eV": 4.57, "below_conduction_band_eV": 0.55}], "formation_energy_with_fermi_level_at_valence_band_top_eV": {"+1": -1.82, "0": 1.97, "-1": 6.54}, "formation_energy_with_fermi_level_in_mid_gap_eV": 0.74, "growth_for_these_energies": {"favours_the_defect": "most", "chemical_potentials_from_elements_at_0_K_eV": {"Ti": -0.86, "La": -2.0}, "in_equilibrium_with": ["solid La₅Ti₅O₁₇", "solid LaTiO₃ from the Materials Project"]}, "opposite_growth": {"chemical_potentials_from_elements_at_0_K_eV": {"Ti": -8.81, "La": -7.56}, "in_equilibrium_with": ["O₂ gas at 1000 K and 1 bar", "solid La₂O₃ from the Materials Project"], "adds_to_formation_energy_eV": 2.39}, "unpaired_electrons": {"+1": 0, "0": 1, "-1": null}, "capture_of_a_carrier": {"charge_before": 0, "captures": "hole", "zero_phonon_line_eV": 3.79, "relaxation_energy_eV": 1.07, "mean_phonon_energy_meV": 71, "huang_rhys_factor": 15.0, "classical_barrier_to_nonradiative_capture_eV": 1.74, "emission_peak_if_radiative_eV": 2.73, "emission_width_at_300_K_eV": 0.69}}, "ground_state": {"method": "r²SCAN", "program": "our DFT code", "energy_above_hull_meV_per_atom": 0, "magnetic_order": "none"}, "notes_on_the_results": {"notes": ["Aligned by the mean electrostatic potential, HSE06's valence-band top lies 0.69 eV below r²SCAN's, and its conduction-band bottom 0.60 eV above r²SCAN's, whose gap is 3.84 eV with the supercell's settings. Unless it is said below, a deep level stays put while those edges move, so its depth changes by that edge's shift.", "The formation energies and levels are from single points in our DFT code with r²SCAN, at the same k-point, on the structures that VASP relaxed: the perfect cell's and the defect's at charges of +1, 0 and −1. The elements' energies are our DFT code's too, as the chemical potentials are. The structures, the spins, the orbitals that decide which states count and the relaxation that follows a capture are VASP's. So are r²SCAN's own gap and band edges above, and the energy by which the perfect crystal traps a carrier, which therefore compares only roughly with the energies here.", "At a charge of +1, it has 4 O at 1.80 to 1.91 Å, where La had 7 O at 2.38 to 2.59 Å (of which 3 O are now 2.84 to 3.00 Å away), and lies 0.7 Å off the site. At a charge of 0, with one unpaired electron and 88% of the atoms' spin on one Ti, it has 4 O at 1.87 to 2.03 Å, where La had 7 O at 2.38 to 2.59 Å (of which 3 O are now 2.87 to 2.92 Å away), and lies 0.7 Å off the site. At a charge of −1, with two unpaired electrons and 73% of the atoms' spin on one Ti, it has 4 O at 2.04 to 2.17 Å, where La had 7 O at 2.38 to 2.59 Å (of which 3 O are now 2.87 to 2.94 Å away), and lies 0.7 Å off the site.", "Where a closed shell's last filled and first empty orbitals lay close in energy and were at least partly localised, our DFT code relaxed it in r²SCAN both without spin and as a triplet. For the charge of −1, where they lay 0.71 eV apart, the triplet was then relaxed in VASP too, and there it lies 0.01 eV lower than the closed shell, and so takes its place. So the spin at −1 is unsure in r²SCAN. No state with opposed spins and no net moment was sought.", "At a charge of 0 the defect can capture a hole from the valence-band top, which frees 3.79 eV. The atoms then move, by 1.9 amu^½ Å in mass-weighted distance, and give 1.07 eV to phonons, so the emission peaks at 2.73 eV. Of that relaxation, 0.34 eV is the correction for the cell's size, mostly for the ions' polarisation beyond it. The motion and its forces are only those within the cell. By the forces that set off that motion, the phonons' mean energy is 71 meV, and so the Huang–Rhys factor is 15. That makes the band 0.65 eV wide at half its height in the cold, and 0.69 eV at 300 K. The two states' parabolas cross 1.7 eV up, which is the classical barrier to capture without light. Any error in HSE06's gap passes into these energies. Stiff modes rule the phonons' mean energy, so the Huang–Rhys factor is a lower bound. This isn't the light of a transition within Ti's own d or f shells, which wasn't calculated. The hole is taken from its band's edge, though by this method it first traps itself in this crystal, by 0.90 eV, which would lower the zero-phonon line by as much. In our tests in GaN, this method's emission peaks were 0.15 to 0.9 eV too low.", "O₂ is taken as no richer than at 1000 K and 1 bar, and all else is at 0 K. With the Fermi level less than 1.82 eV above the valence-band top its energy is below zero, so it would form until it had pushed the Fermi level back.", "The level (0/−1) lies inside r²SCAN's own conduction band, and would leave the gap if it moved with that edge to HSE06's. By this method, the last electron at a charge of −1 is bound hardly more deeply, if at all, than one that traps itself in the perfect crystal, which gains 0.76 eV with its self-interaction avoided. So it may belong or pass to the host, and that charge may not be stable. Each charge's spin was chosen at a k-point that splits degenerate levels, and in PBEsol unless another came close there or a triplet was run as above, so a higher one may be the true one. Only the nearest neighbours are listed, so longer bonds may be left out. In such a compound of Ti, HSE06's gap may be too wide as well as too narrow, and the levels' depths err with it. The edges' error also passes into the formation energies of charged states, and of those with a shallow or localised carrier."]}, "run_times": {"this_property": ["Our DFT code, r²SCAN single point, 5 runs: from 21 s (32 atoms, 20 k-points) to 3.0 min (96 atoms, 1 k-point, spin-polarised, charged cell) on 4 vCPUs, summing to 9.3 min.", "Our DFT code, HSE06 single point with band energies (32 atoms, 12 k-points, bands at 2 k-points): 4.9 min on 16 vCPUs (AMD EPYC).", "Our DFT code, r²SCAN single point with band energies (32 atoms, 48 k-points, bands at 4 k-points): 12 s on 16 vCPUs (AMD EPYC).", "Our DFT code, r²SCAN DFPT Γ-point phonons, permittivity and Born charges with their ground state (32 atoms, 20 k-points, further k-points of its own for the field's response): 1.9 min on 16 vCPUs (AMD EPYC).", "pydefect, finite-size charge corrections, 15 runs: 3 to 5 s each on 4 vCPUs (AMD EPYC), summing to 59 s.", "Our DFT code, r²SCAN relaxation of a supercell's atoms, to compare its spins (96 atoms, 1 k-point, 3 steps): 4.8 min on 4 vCPUs (Intel Xeon).", "Our DFT code, r²SCAN relaxation of a supercell's atoms, to compare its spins (96 atoms, 1 k-point, spin-polarised, 9 steps): 8.3 min on 16 vCPUs (Intel Xeon).", "Its runs, timed or not, include those on the perfect crystal, and any on an element, but not those behind its hull of competing phases."]}}